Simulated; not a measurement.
{"formula": "Gd4Sb3", "space_group": "I-43d", "property": "electric field gradients and quadrupole couplings", "method": {"name": "r²SCAN+rVV10", "program": "dft", "known_error": "In our tests on 74 crystals, none a known magnet or with a U, 83 quadrupole couplings lay typically 10% from the measured ones, but small ones can be far off, and in four salts with nearly degenerate d orbitals Fe's Mössbauer splittings were mostly 1.6 to 3 times too large."}, "notes": ["The gradients are for atoms at rest. Vzz is the tensor's principal value of largest size. A coupling is the size of eQVzz/h, for the isotope's tabulated quadrupole moment Q (Stone, IAEA, INDC(NDS)-0833, 2021).", "Spin–orbit coupling is left out, which can move the gradients at and beside Gd and Sb. In our tests it moved some heavy elements' by next to nothing, and Bi's in Bi₂Se₃ by over half.", "The gradient at Gd is less sure than the known error says: in our tests on three metals, Gd's was 0.4 to 1.6 times the measured one.", "The gradients are those of the magnetic state, whose order, uneven filling of the orbitals or slight distortion can give a site a gradient or an asymmetry that the structure's symmetry forbids. Where it makes a site's atoms differ, the largest is given. An NQR line leaves out the hyperfine field of that order, which would split it."], "caution": "Some of these results are doubtful; see the notes after them.", "structure": {"cell": {"a": 9.265}, "sites": [["Gd", "16c", 0.0735, 0.0735, 0.0735], ["Sb", "12a", 0.375, 0, 0.25]], "relaxed_in": "r²SCAN+rVV10", "starting_structure": "a calculated one from the Materials Project"}, "values": {"sites": {"Gd": {"Vzz_1e21_V_per_m2": -0.17, "asymmetry": 0.0, "isotope": "155Gd", "quadrupole_coupling_size_MHz": 5.1, "highest_NQR_line_MHz": 2.55}, "Sb": {"Vzz_1e21_V_per_m2": 6.72, "asymmetry": 0.0, "Vzz_axis": "along ⟨100⟩", "isotope": "121Sb", "quadrupole_coupling_size_MHz": 88.3, "highest_NQR_line_MHz": 26.5}}}, "ground_state": {"method": "r²SCAN+rVV10", "program": "dft", "energy_above_hull_meV_per_atom": 0, "magnetic_order": "ferromagnetic"}, "notes_on_the_results": {"notes": ["Among the atoms of Sb, Vzz lies along 3 different directions.", "By Löwdin's projections, Sb's p orbital along the axis of Vzz holds 1.26 electrons, and the two across it 1.29 each on average. These counts move charge from anions to cations, so they compare only between sites with like neighbours, and to about 0.03 electron. In our tests an imbalance of under 0.2 electron followed the gradient poorly.", "At Gd, a coarser mesh of k-points may change the gradient by up to a quarter, or by 0.04 × 10²¹ V/m² where it is small.", "The remaining notes are on the crystal's structure and ground state.", "The ground state's bands, in r²SCAN+rVV10, touch or overlap only slightly, and that functional can close a real gap.", "r²SCAN+rVV10 can choose the wrong magnetic order in a metal."]}, "run_times": {"this_property": ["r²SCAN+rVV10 single point with electric field gradients, 2 runs (14 atoms, spin-polarised): 66 s (6×6×6 k-mesh) and 93 s (8×8×8 k-mesh) on 16 vCPUs (AMD EPYC).", "r²SCAN+rVV10 single point (14 atoms, 6×6×6 k-mesh, spin-polarised): 87 s on 16 vCPUs (AMD EPYC).", "Together these used 66 vCPU-minutes."]}}